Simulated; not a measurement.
{"formula": "ZrPt2Zn2", "space_group": "P2_1/m", "property": "electric field gradients and quadrupole couplings", "method": {"name": "r²SCAN", "program": "dft", "known_error": "These runs use's own PAW data, which differ from the ground state's."}, "notes": ["The gradients are for atoms at rest. Vzz is the tensor's principal value of largest size. A coupling is the size of eQVzz/h, for the isotope's tabulated quadrupole moment Q (Stone, IAEA, INDC(NDS)-0833, 2021). A site's number counts its element's sites in the structure's order.", "Spin–orbit coupling is left out, which can move the gradients at and beside Pt. In our tests it moved some heavy elements' by next to nothing, and Bi's in Bi₂Se₃ by over half."], "caution": "Some of these results are doubtful; see the notes after them.", "values": {"sites": {"Zr": {"Vzz_1e21_V_per_m2": 3.03, "asymmetry": 0.24, "isotope": "91Zr", "quadrupole_coupling_size_MHz": 12.9, "highest_NQR_line_MHz": 3.83}, "Pt1": {"Vzz_1e21_V_per_m2": 18.7, "asymmetry": 0.75, "Vzz_axis": "at 20° to its shortest bond (to Zr)"}, "Pt2": {"Vzz_1e21_V_per_m2": 2.79, "asymmetry": 0.53, "Vzz_axis": "at 24° to its shortest bond (to Zn)"}, "Zn1": {"Vzz_1e21_V_per_m2": 1.41, "asymmetry": 0.91, "isotope": "67Zn", "quadrupole_coupling_size_MHz": 4.15, "highest_NQR_line_MHz": 1.11}, "Zn2": {"Vzz_1e21_V_per_m2": -2.34, "asymmetry": 0.97, "isotope": "67Zn", "quadrupole_coupling_size_MHz": 6.89, "highest_NQR_line_MHz": 1.83}}}, "structure": {"cell": {"a": 4.835, "b": 4.675, "c": 7.302, "beta": 106.33}, "sites": [["Zr", "2e", 0.0763, 0.25, 0.3052], ["Pt", "2e", 0.6652, 0.25, 0.4801], ["Pt", "2e", 0.8729, 0.25, 0.8982], ["Zn", "2e", 0.3099, 0.25, 0.7129], ["Zn", "2e", 0.4618, 0.25, 0.082]], "relaxed_in": "r²SCAN", "starting_structure": "a calculated one from the Alexandria database"}, "ground_state": {"method": "r²SCAN", "program": "dft", "energy_above_hull_meV_per_atom": 26, "magnetic_order": "none"}, "notes_on_the_results": {"notes": ["By Löwdin's projections in the DFT code, Pt1's d orbitals hold 9.04 electrons, and dxy + dx²−y² − (dxz + dyz)/2 − dz² is +0.04, with z along the axis of Vzz; Pt2's d orbitals hold 9.13 electrons, and dxy + dx²−y² − (dxz + dyz)/2 − dz² is −0.08, with z along the axis of Vzz. These counts move charge from anions to cations, so they compare only between sites with like neighbours, and to about 0.03 electron. A positive imbalance makes Vzz more positive, but uneven p orbitals, which aren't counted, often outweigh it.", "The gradient at Pt1 and Pt2 is what is left of large parts that cancel.", "At Zr, Zn1 and Zn2, a coarser mesh of k-points may change the gradient by up to a quarter, or by 0.04 × 10²¹ V/m² where it is small.", "We haven't compared a gradient at Pt1 and Pt2 with measurement, so the known error doesn't cover it.", "Where the asymmetry is near 1, Vzz's sign and axis say little."]}, "run_times": {"this_property": ["r²SCAN single point with electric field gradients (10 atoms, 2,448 k-points): 32 s on 16 vCPUs (Intel Xeon).", "r²SCAN single point with electric field gradients on a coarser k-mesh as a check (10 atoms, 1,176 k-points): 64 s on 4 vCPUs (Intel Xeon).", "r²SCAN single point (10 atoms, 560 k-points): 16 s on 16 vCPUs (AMD EPYC).", "Together these used 17 vCPU-minutes."]}}